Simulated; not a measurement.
{"property": "migration barrier of a dopant or an impurity", "host": "In2O3", "host_structure": "bixbyite", "guest": "Na", "defect": "interstitial Na", "charge": 1, "unpaired_electrons": 0, "choice_of_charge": "Only this charge was tried. It needn't be the stable one at a given Fermi level.", "definition": "The highest point of the lowest path that was found on which the guest can travel without end in at least one direction, counted from the defect's lowest form (a form is a relaxed local minimum), at a fixed charge and spin. As for diffusion in equilibrium, the path needn't pass through that form, though a guest that starts there has to get out of it first. The guest may take a host atom's site while that atom stays beside it (within 3.3 Å for the lowest form, unless the path has a lower one, and about 4.7 Å on the way, or 0.3 Å more in the larger cell). It leaves out the energy to form the defect, and any trapping at others.", "method": "Plane-wave PAW DFT in our DFT code, on the host's r²SCAN lattice, with the supercell fixed and all atoms free. Forms were relaxed from many starts and joined by climbing-image elastic bands, in r²SCAN at 420 eV, in 80 sites with one mean-value k-point. The search then went on from its low forms and hops in 320 sites with one mean-value k-point. In all it took 83 relaxations and 23 bands in r²SCAN. r²SCAN's barrier is from single points on the deciding structures, at 520 eV with 2×2×2 k-points. HSE06's adds to each of those the change from r²SCAN to HSE06 in the 80-site cell, where both relaxed the forms and the bands. HSE06 had no search of its own. The barrier has no spin polarisation. Single points at 420 eV, with the searches' k-points, then tested the lowest form and the highest saddle against r²SCAN's triplet and, if that lay under 2.5 eV above, against a start with opposite spins. Warnings about magnetism can come from those. A charged cell has a uniform background, and no correction, which would nearly cancel in a barrier. There is no zero-point, thermal, spin–orbit or added dispersion term.", "known_errors": "Against measured barriers of interstitials, r²SCAN missed 13 in covalent semiconductors, mostly silicon, by 0.11 eV on average (at worst 0.75 too low); 5 of H, Li and He in TiO₂, SnO₂ and In₂O₃ by 0.42 eV on average (at worst 1.15 too low); and 10 loosely measured ones, most in nitrides, by 0.43 eV on average (at worst 1.15 too low). HSE06 did about as well. None was of a halogen or in HfO₂, ZrO₂ or Al₂O₃, and a measured barrier can include trapping or be along a harder direction. The search can miss a lower form or path. A second one, with other random starts and twice the effort, moved 3 of 97 barriers by over 0.1 eV. VASP, on the same structures, came within 0.02 eV of 18 r²SCAN barriers of closed-shell defects in hosts with a gap, on average, and 0.11 at worst.", "migration_barrier_eV": {"r2SCAN": 1.23, "HSE06": 1.14}, "r2SCAN_barrier_is_for_travel": "in all three dimensions", "directions": {"about": "These are r²SCAN's as relaxed, and those by extent count from form A. Directions and planes are in the conventional cell, and stand for their equivalents, which together may span more dimensions than one path does. All but the lowest had a lighter search, and so are upper bounds.", "r2SCAN_barriers_by_extent_of_travel_eV": {"in all three dimensions": 1.23}}, "path": {"about": "Structures and energies here are r²SCAN's as relaxed, before the final single points, and energies count from form A. A letter stands for all of a form's copies by symmetry, and a hop may be taken either way. Up to five of the lowest forms are listed, with those on the path. Other atoms than those named may lie well off their sites.", "forms": {"A": {"r2SCAN_energy_eV": 0.0, "is": "Na between the sites. Nearest to the guest are 6 O at 2.26 to 2.31 Å and 4 In at 2.58 to 2.59 Å."}, "B": {"r2SCAN_energy_eV": 0.07, "is": "Na between the sites. Nearest to the guest are 6 O at 2.24 Å and at least 6 In at 2.70 Å."}, "C": {"r2SCAN_energy_eV": 0.7, "is": "Na between the sites. Nearest to the guest are 4 O at 2.02 to 2.16 Å, 1 In at 2.50 Å and 2 O at 2.52 to 2.53 Å."}}, "hops": [{"hop": 1, "between": ["A", "C"], "largest_moves": "Na by 2.2 Å", "r2SCAN_energies_along_it_eV": [0.0, 0.26, 0.86, 1.23, 0.93, 0.7], "is_the_highest": true}], "a_sequence_of_hops_that_repeats": [1, 1], "at_the_highest_saddle": "Nearest to the guest are 3 O at 2.01 to 2.05 Å."}, "r2SCAN_as_relaxed_by_sites_in_the_supercell_eV": {"80": 1.24, "320": 1.23, "80, for the larger cell's form and saddle": 1.24}, "structures": {"about": "The cells are the host's r²SCAN ones. The atoms are those within 4.5 Å of the guest, in Å from it, as r²SCAN relaxed them. The saddle needn't lie beside the lowest form.", "space_group": "Ia-3 (206)", "conventional_cell_ang": [[10.157, 0.0, 0.0], [0.0, 10.157, 0.0], [0.0, 0.0, 10.157]], "supercell_ang": [[-10.157, 10.157, 10.157], [10.157, -10.157, 10.157], [10.157, 10.157, -10.157]], "lowest_form": ["Na 0.00 0.00 0.00", "O 0.02 0.08 2.26", "O -2.26 0.02 -0.08", "O 0.08 -2.26 -0.02", "O 0.04 2.28 0.34", "O 2.28 -0.34 -0.04", "O -0.34 0.04 -2.28", "In 1.66 1.34 1.45", "In -1.45 1.66 -1.34", "In 1.34 -1.45 -1.67", "In -1.50 -1.50 1.50", "O 2.81 2.42 -0.07", "O 0.07 2.81 -2.42", "O 2.42 0.07 -2.81", "O -2.79 -0.35 2.70", "O -0.35 -2.70 2.79", "O -2.70 -2.79 0.35", "O 2.81 0.06 2.76", "O -2.76 2.81 -0.06", "O 0.06 -2.76 -2.81", "In -3.51 1.22 1.31", "In 1.22 -1.31 3.51", "In -1.31 -3.51 -1.22", "In 1.22 3.75 -0.87", "In 3.75 0.87 -1.22", "In 0.87 1.22 -3.75", "In -1.32 0.88 3.86", "In -3.86 -1.32 -0.88", "In 0.88 -3.86 1.32", "In -1.31 3.75 1.31", "In 3.75 -1.31 1.31", "In -1.31 -1.31 -3.75", "O -2.28 2.40 2.72", "O 2.40 -2.72 2.28", "O -2.72 -2.28 -2.40"], "highest_saddle": ["Na 0.00 0.00 0.00", "O 0.91 -0.63 1.68", "O 0.97 1.75 -0.26", "O -1.66 -0.69 -0.98", "In -0.77 0.88 -2.27", "In -0.70 -2.38 0.76", "In 2.53 0.58 0.68", "In -2.82 0.50 0.52", "O -1.94 -1.10 1.87", "O -1.48 1.63 1.91", "O -1.91 2.06 -0.85", "O 0.80 -2.96 -0.68", "O 0.39 -0.68 -3.06", "In -0.52 3.08 0.56", "In -0.52 0.15 3.15", "O 3.09 -1.04 -0.72", "In 1.98 -2.02 -2.25", "O 0.81 2.09 -3.14", "In 2.01 3.05 -1.60", "In 2.04 -2.02 2.83", "O 0.47 -3.44 2.11", "O -1.97 -3.54 -0.41", "O 3.65 1.73 -0.82", "In -3.16 -2.07 -1.65", "O 3.66 -0.68 2.05", "O 3.20 2.14 1.99", "O -4.35 -0.62 -0.39"]}, "warnings_in_any_run_including_those_set_aside": {"cutoff_below_recommended": "The cutoff of 420 eV is below the recommended 500 eV.", "neb_end_point": "The last end point is at least 0.635 eV higher than another geometry on the same side of the energy maximum, so the barrier from this end point is underestimated.", "lost_moment": "An atom or the cell lost its initial magnetic moment."}, "run_times": ["a first look at one charge, with several r²SCAN relaxations side by side, in our DFT code (81 atoms): 143 s on 16 vCPUs (AMD EPYC).", "a stretch of the search, which is many r²SCAN relaxations and elastic bands, in our DFT code, 2 runs (81 atoms): 156 to 1,712 s each on 16 vCPUs (AMD EPYC).", "r²SCAN single point, in our DFT code, 2 runs (81 atoms): 18 to 24 s each on 16 vCPUs (AMD EPYC).", "a stretch of the search, which is many r²SCAN relaxations and elastic bands, in our DFT code (321 atoms): 1,482 s on 32 vCPUs (AMD EPYC).", "r²SCAN single point, at the higher cutoff and on the finer mesh, in our DFT code, 3 runs (321 atoms): 571 to 705 s each on 16 vCPUs (AMD EPYC).", "relaxations in r²SCAN and then in HSE06, in our DFT code, 2 runs (81 atoms): 66 to 76 s each on 16 vCPUs (AMD EPYC).", "elastic bands in r²SCAN and then in HSE06, with their ends' relaxations, in our DFT code (81 atoms): 228 s on 16 vCPUs (AMD EPYC).", "HSE06 single point, in our DFT code (81 atoms): 67 s on 16 vCPUs (AMD EPYC).", "r²SCAN single points that test a closed shell against spin-polarised states, in our DFT code (321 atoms): 580 s on 32 vCPUs (AMD EPYC).", "r²SCAN single points that test a closed shell against spin-polarised states, in our DFT code, 2 runs (81 atoms): 45 to 48 s each on 16 vCPUs (AMD EPYC)."]}